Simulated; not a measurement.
{"formula": "NiSc7Cl12", "space_group": "R-3", "property": "magnetic ordering temperature, exchange couplings and magnons", "method": {"name": "r²SCAN fit to collinear orders' energies, with a classical Monte Carlo", "program": "The DFT code and UppASD 6.0.2", "known_error": "On insulators in our tests, it came within a quarter of the measured ordering temperature for 8 of 17, and was mostly too high."}, "notes": ["These values belong to the calculated collinear order, which may well not be the real one, and another order would have others.", "The couplings are from the energies of collinear orders, with the relaxed crystal held. 6 runs were made, in cells of up to 40 atoms. The k-meshes have 24 to 27 points.", "The Curie–Weiss temperature is much rougher than an ordering temperature, and can have the wrong sign where couplings compete.", "With the same couplings, quantum spins S would have mean-field and Curie–Weiss temperatures (S + 1)/S times as large as these classical ones.", "An element's sites are numbered as they come in the structure.", "The remaining notes are on the crystal's structure and ground state.", "r²SCAN can choose the wrong magnetic order, or give one to a crystal that really has none."], "caution": "Some of these results are doubtful; see the notes after them.", "values": {"curie_temperature_K": null}, "structure": {"cell": {"a": 13.258, "c": 9.09}, "sites": [["Ni", "3a", 0, 0, 0], ["Sc", "3b", 0, 0, 0.5], ["Sc", "18f", 0.0439, 0.1662, 0.8481], ["Cl", "18f", 0.0233, 0.5844, 0.6584], ["Cl", "18f", 0.0487, 0.1763, 0.3357]], "relaxed_in": "r²SCAN", "starting_structure": "a calculated one from the Open Quantum Materials Database"}, "ground_state": {"method": "r²SCAN", "program": "dft", "energy_above_hull_meV_per_atom": 0, "magnetic_order": "ferromagnetic", "kind_of_order_is_decided_in_this_method": false}, "notes_on_the_results": {"notes": ["The fit is too poor for any of the figures below to be given as a value. Such a misfit comes from couplings of more than two spins, from orbitals that are filled differently in different orders, or from longer couplings than could be fitted.", "They are fitted to E = −Σ J e·e over pairs of unit vectors, so a positive J favours parallel spins. There are 2 couplings, out to 9.1 Å, which take in those of longer bonds. Of the couplings, 1 is too small to tell from none, and taken as none. The fit misses the energies by 0.17 meV per spin, where those energies span 1.4 meV per spin. The spins are Sc1 1.0 μB, by the orders' net moments.", "The chief couplings in meV, each with the first atom's number of such neighbours: Sc1–Sc1 +0.22 (6 at 8.23 Å).", "All of one atom's couplings add up to: Sc1 +1.34 meV.", "In the model this order is stable against every small turn, so no spiral, canting or other order lies lower.", "In a classical Monte Carlo (UppASD) it orders at 3.7 K, against 5.2 K in mean field. The order's stiffness depends on distant couplings, which stand in for all longer ones, so the Monte Carlo's figure is rough. The Curie–Weiss temperature is +5.2 K.", "Magnons, by UppASD's linear spin-wave theory without anisotropy: their band is 5.4 meV wide, and the stiffness D of ħω = Dq² is 27 meV Å², the geometric mean of three principal values that run from 12 to 39. That is an exchange stiffness A of 0.02 pJ/m. But the long waves depend too much on distant couplings for that to be given as a value.", "The remaining notes are on the crystal's structure and ground state.", "The magnetic order is undecided, since the lowest states are too close to rank with confidence. The spins lie 8.2 Å or more apart and hardly couple, so they would be paramagnetic at all but the lowest temperatures.", "Without a U, the gap in r²SCAN of a compound with moments on an open d shell can be several times too narrow."]}, "run_times": {"this_property": ["r²SCAN single point, 6 runs (40 atoms, spin-polarised): from 16 s (3×3×3 k-mesh) to 41 s (24 k-points) on 16 vCPUs, summing to 3.1 min.", "UppASD, classical Heisenberg Monte Carlo temperature scan with the model's ground state and spin waves (1 spin and 3 couplings per cell, supercells of some thousands of spins): 19 s on 16 vCPUs (AMD EPYC).", "Together these used 55 vCPU-minutes."]}}